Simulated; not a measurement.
{"formula": "In4SnSe8", "space_group": "R3m", "property": "Pockels effect", "method": {"name": "r²SCAN perturbation theory for χ⁽²⁾, the Raman tensors and the Born charges, and r²SCAN+rVV10 finite displacements for the vibrations at Γ, in a clamped cell at 0 K and at low optical frequency", "program": "The DFT code, with our own scripts for combining those by Veithen, Gonze and Ghosez's formula", "known_error": "The error of these figures isn't known, since our tests against measurement counted no such run."}, "notes": ["Where a cation has a lone pair, as Pb, Bi and Sn can, r²SCAN can greatly overstate the polar distortion, as it did in PbTiO₃ and Sn₂P₂S₆.", "The values leave out spin–orbit coupling."], "caution": "Some of these results are doubtful; see the notes after them.", "structure": {"cell": {"a": 7.906, "c": 19.347}, "sites": [["In", "3a", 0, 0, 0], ["In", "9b", 0.152, 0.848, 0.4665], ["Sn", "3a", 0, 0, 0.6205], ["Se", "3a", 0, 0, 0.3804], ["Se", "3a", 0, 0, 0.8664], ["Se", "9b", 0.1546, 0.8454, 0.716], ["Se", "9b", 0.1677, 0.8323, 0.2166]], "relaxed_in": "r²SCAN+rVV10", "starting_structure": "a calculated one, made by putting other elements into a structure from the Materials Project or the Crystallography Open Database and relaxing it with the learned potential PET-OMat"}, "values": {"largest_r_pm_per_V": null, "largest_n3r_pm_per_V": null, "largest_n3r_over_the_permittivity_along_the_field_pm_per_V": null}, "ground_state": {"method": "r²SCAN+rVV10", "program": "dft", "energy_above_hull_meV_per_atom": 12, "magnetic_order": "none"}, "notes_on_the_results": {"notes": ["This run failed a check, so its figures are only in these notes, as calculated, and aren't given as values. In r²SCAN+rVV10 the gap is only 0.13 eV, under our limit of 0.3 eV, below which a response of third order may be far off. In r²SCAN+rVV10 the least direct gap is only 0.23 eV, under our limit of 0.7 eV, below which a response of third order depends strongly on the gap, and may not be converged. In r²SCAN+rVV10 the least direct gap is only 0.23 eV, under our limit of 0.3 eV, below which the response to a field may not be converged.", "The electrons' response keeps r²SCAN's own gap, which is about 0.2 eV on its k-mesh, though a mesh can miss the band edges. The cell is clamped, as above its acoustic resonances, so the part that a piezoelectric strain adds is left out.", "r in pm/V, with its electrons' and its ions' parts in brackets, and x along a and z along c: r₃₃ = +34.6 (+34.0, +0.60), r₂₂ = +8.60 (+8.59, +0.02), r₁₃ = −2.37 (−0.71, −1.66), r₅₁ = −0.03 (−0.69, +0.66), and symmetry gives the rest.", "The largest coefficient for any polarisation of the light and direction of the field is 34.6 pm/V, for light polarised along c and a field along c. The clamped permittivity along that field is 16.3.", "Of that coefficient, taken as positive, the electrons give +34.0 pm/V and the ions +0.60. The ions' largest parts come from the vibrations at 69 cm⁻¹ (+1.42 pm/V, with its kinetic energy 45% on In, 34% on Se and 21% on Sn), 148 cm⁻¹ (+1.01 pm/V, with 46% on Se, 43% on In and 11% on Sn) and 163 cm⁻¹ (−0.91 pm/V, with 62% on Se, 21% on Sn and 18% on In).", "The electrons' refractive index n at low frequency is 2.959 for light polarised across c and 3.004 along it. A field E changes the refractive index n by −n³rE/2.", "The product n³r reaches 938 pm/V, for about the same light and field as r.", "The ratio of n³r to the clamped permittivity along the field reaches 57.6 pm/V, for about the same light and field as r.", "The remaining notes are on the crystal's structure and ground state.", "In r²SCAN+rVV10, a gap as narrow as this crystal's is often half the real one, or less."]}, "run_times": {"this_property": ["r²SCAN DFPT Raman tensors and χ⁽²⁾ with their ground state (13 atoms, 3×3×3 k-mesh, 6×6×6 k-mesh for the density and further k-points of its own for the field's response): 30 min on 16 vCPUs (Intel Xeon).", "r²SCAN+rVV10 finite-difference Γ-point phonons with their ground state (13 atoms, 5×5×5 k-mesh): 12 s on one H100 GPU.", "r²SCAN DFPT permittivity and Born charges with their ground state (13 atoms, 5×5×5 k-mesh, further k-points of its own for the field's response): 2.0 min on 16 vCPUs (AMD EPYC).", "Together these used 8.6 vCPU-hours and 12 s of an H100."]}}